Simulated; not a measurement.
{"film": "Ir", "face": "Ir(100)", "precursor": "IrCp(CO)2", "co_reactants": ["O3"], "abbreviations": {"CpH": "cyclopentadiene, C5H6", "Cp": "cyclopentadienyl, C5H5"}, "about": "A calculated cycle of thermal atomic layer deposition (ALD), in growth on one face of the film itself, so it says nothing of nucleation on another material. Its values are calculated, and use a measurement only where they say so. The precursor and the process may never have been tried, and volatility wasn't calculated. * marks an adsorbed species, (g) a gas and (s) a solid. Formulas show which atoms are joined, and no multiple bonds.", "caveat": "In rev-vdW-DF2's tests of this slab with Cl, CO and an adatom, a finer k-mesh than the energies' moved an energy of adsorption by up to 0.009 eV (0.5%), a wider cell (where the site was the same) by 0.02 eV (0.9%), and more held layers by 0.06 eV (3.3%), where the percentages are of those energies' mean size. This face is as it was cut. A real clean Ir(100) takes on a denser, nearly hexagonal top layer, which many adsorbates undo, and which wasn't calculated.", "series": ["Thermal ALD on Ir(100) with O3, in which the metal's precursor changes", "Thermal ALD on Ir(100) from IrCp(CO)2, in which the co-reactant changes", "Thermal ALD from IrCp(CO)2 and O3, in which the film or its face changes"], "conditions": "IrCp(CO)2 at 10 Pa for 2 s, then O3 at 100 Pa for 10 s, each followed by 5 s in vacuum.", "method": {"slab": "The slab was cut from the crystal at rev-vdW-DF2's lattice (a = 3.859 Å), and is 7.7 Å thick, with its lowest 60% of atoms held. In rev-vdW-DF2 its surface energy is 22% above that of the lowest face that was tried, (111).", "dft": "Plane-wave PAW DFT in our DFT code. Each adsorbed fragment and each step was calculated alone on a slab about 11 to 14 Å wide. Learned potentials proposed poses and paths, and rev-vdW-DF2 gave the structures and the adsorbates' harmonic vibrations. r²SCAN+rVV10, optB88-vdW and RPBE are single points on those. optB88-vdW is close kin to rev-vdW-DF2, so their agreement shows little. RPBE has no dispersion, and can leave a molecule unbound on those structures, which acts as a false barrier to its landing, so its kinetics means little for bulky precursors.", "network": "The steps were listed by rule: the loss of each ligand, the scissions of small fragments, chosen transfers of H and of ligands, and the ways to volatile products. A step outside that list may be faster. A metal complex or silane that any of our cycles doses is taken only in the pose in which it lands, even where a step makes it on the face. Some have a form that is lower by 0.2 to about 2 eV, so such a step can be far too slow. A larger ligand breaks down only by the one or two routes that a rough search with the learned potential PET-MAD found easiest, and takes H in one order. That choice matters: for one Ru precursor, adding other cycles' carbon fragments cut the growth 7 to 600 times, and the precursor's own deposition thousands of times.", "rates": "Harmonic transition-state theory, on the adsorbates' own modes less a saddle's lowest, with those under 50 cm⁻¹ raised to that, and ideal gases with their full entropy. There's no tunnelling, and equivalent paths count once. Diffusion and a molecule's landing in its adsorbed state are assumed to have no barrier. An atom joins or leaves a solid, with no barrier, as a bare adatom. On a flat face a lone one usually lies well above the solid, so the last ligand may leave more easily at a real step or island. A metal atom can also do so with one of the face's O, as at a kink, and in a further run with one halogen. Either can give etching, which may or may not be real. Where DFT's layers of a compound film's own elements, or of Al or Zn, gather into islands, atoms also pass straight between those and the solids, which can speed etching as well as growth, though a step's values are a lone adatom's. Other atoms first have to leave theirs.", "simulation": "Our own mean-field rate equations, with 15 sites a nm² and nothing fitted to measurements, ran from the clean face for up to 100 cycles. Residues can go on building up for thousands, so even a growth that isn't marked as still changing may later fall, or stop. By-products never return, one with a metal, Si or B but no C or H leaves no faster than its vapour pressure in that functional allows (where it isn't also a reactant, and the calculated solids and 100 Pa of O2 can make it up; RPBE's is often many powers of ten above the others', and can give false etching), and the face keeps its structure. In a cycle, residues stay on top and block the face, and a solid that their chemical potentials favour is only noted. The precursor was also run by itself, on the steps that all its cycles on this face share, and once more with its metal's carbides, nitrides, oxides and phosphides free to grow and one atomic layer of the film within reach. Any carbon of its own can also become graphite, with no barrier, in a third such run, and in no other. In those three its own O, and its N except on a nitride, are crowded as its other fragments are. No other solid has a surface of its own, so the model can miss the growth of an oxide that ends a real window. The cycles ended sooner only where they repeated exactly, or were very slow to integrate. Any others are marked as still changing if their deposit varied by over 5% plus 0.005 atoms a nm² in the last 30, unless they swing. A swing's mean can depend on the time steps. Bare foreign adatoms that are under 1e-20 a site name no solid, unless the face also holds islands of them, or bare carbon chains.", "crowding": "A fragment's binding weakens as in DFT's layers of it, or of one with the same two or more atoms other than H, and steeply beyond the densest, which a small cell can make too sharp for a large ligand. Any other, and NH3, is raised by the layer's spreading pressure times its van der Waals footprint, and if it's volatile by at most its binding. Any attraction in DFT's layers is left out, unless single atoms gather into islands. A gas with a calculated vapour pressure counts as volatile above 1e-4 Pa, a sharp switch that can itself start or stop the growth. Only this cycle's own layers lend their curves, so another cycle on this face may crowd the same fragment differently. A molecule that may lie on top of the layer takes almost no room, so one that evaporates slowly can pile up past a layer. A metal complex's saddle is raised as its reactants are, and any other by the mean of its two sides. There are no hydrogen bonds between unlike species, so NH3 and H2O are hindered too much. In 5678 of our rev-vdW-DF2 calculations of a fragment or a saddle in a layer of another, made after this rule was chosen, the mean rise was 0.52 eV, and 0.80 eV by this rule, whose mean error was 0.50 eV (77% of the rises' mean size). 40% of those layers were of O, CO, Cl or F, and 75% on pure metals. A full layer can jam, since a step's products need their whole size in it, which can give a false lack of growth. Growth can be very sensitive to those sizes: making one residue 7% smaller cut one cycle's a hundredfold, and giving fragments that differ only in H their own sizes, in place of one, moved some onsets by over 200 K, in several functionals alike. The model also assumes that H crowds only H, that bare metal atoms crowd only each other, that a co-reactant's own O, N, halogen, Si, B, Al or Zn species crowd only each other (but for O beside a halide or oxide precursor), and that all the rest crowd each other. In DFT's layers those groups do crowd each other. The assumption stands in for a real layer's defects and for reactions on top of it, so the groups' amounts can add up to more than a real face holds. One further run has a single group. Where a layer was calculated in two cells, and its lone fragment binds more strongly in the wider one than in the narrower, that gain is left out, as is any smaller repulsion."}, "checks_against_measurements": ["This model missed our pass mark against published processes (70% of each outcome right, and temperatures within 50 K, better than guessing their median and 75% in order). So did an earlier version, whose cases guided its changes. It ran at its own doses, on flat faces, and is fitted to no case, but wasn't built blind to any. Growth counted, self-limited or not, at any temperature that the paper tried, unless one foreign solid stayed favoured. The figures are rev-vdW-DF2's. Its new cases are too few for a pass. Of 6 processes that grew the metal, it grew it in 3, but all of those are just old cases with one more dose. In 6 that grew an oxide or a nitride, it grew no metal, but nothing else either. For 7 precursors, its temperatures of decomposition were a mean 219 K from the published ones (42% of the absolute temperature; +162 K with its sign), or 120 K (23%; +40 K) if their carbon can become graphite, against 85 K for guessing their median. Many of the published ones are only upper bounds, and one is disputed. On the old cases, which are no test of the changes, it grew the metal in 19 of the 24 that did (RPBE in 4, and rev-vdW-DF2 in 2 if every adsorbate crowds every other), and wrongly in 3 of the 11 that didn't. It was off by 78 K (16%; +58 K) in 18 lowest reported temperatures of growth, against 47 K for guessing, and by 267 K (50%; +255 K) in 8 of decomposition, or 126 K (24%; +37 K) with graphite, against 86 K. Temperatures outside 50 to 650 °C count as those ends, and without graphite 9 of the 15 precursors didn't decompose below 650 °C. Most of the processes that grew the metal burn the ligands of Ru, Rh or Ir, and none confirms the model's growth from a chloride, or of a silicide or an aluminide.", "The model also missed our pass mark on published processes for Co, Cu, Ni, Pt, W and four nitrides, with no silicide or aluminide among them. They were listed beforehand, but the model was then changed after runs on closely related cycles, and a few weren't calculated. In rev-vdW-DF2 it grew the metal in 13 of 15 that did (7 if every adsorbate crowds every other, and 4 in RPBE), though two of those were only a Cu precursor's own decomposition. The count stayed at 13 until more of nitrogen's steps were added, which made it 14, but that came after these results had been seen, so the gain is no test. It grew the metal in just 2 of 12 more that had been set aside as poorer tests. It grew a conducting nitride in 2 of 10 that did, and only from 450 °C. Of 28 that gave an oxide, another nitride or nothing, it wrongly grew the conductor in 11 (4 with that crowding), and nothing in 14. With O₂ or O₃ as the only co-reactant, all 12 processes of Co, Cu, Ni and W really gave oxides, but it gave the metal in 7. It was off by a mean 122 K (23% of the absolute temperature; +89 K with its sign) in 11 lowest reported temperatures of growth, most of all on the nitrides, against 79 K for guessing their median. In 11 temperatures of decomposition, many only bounds and none on Cu or Ni, it was off by 264 K (51%; +264 K), or 135 K (26%; +84 K) with graphite, against 66 K. Those figures count as 650 °C the 2 that didn't grow below that, and the 7 that didn't decompose (1 with graphite).", "Against the tabulated enthalpies of 26 whole reactions of 12 precursors (halides, carbonyls and RuO₄), for each molecule of precursor, the mean absolute error was 1.57 eV (47% of the mean size) in rev-vdW-DF2, 1.59 (47%) in r²SCAN+rVV10, 1.94 (57%) in optB88-vdW and 1.76 (52%) in RPBE. Every one was too far uphill in every method, so the methods' spread doesn't show this error. VASP repeated three of them in all but RPBE, and was a further 0.05 to 0.36 eV uphill (2% to 13% of the error). In rev-vdW-DF2, 93 differences between them of over 0.3 eV (5.1 on average) were 15% off, and 95% had the right sign. So rev-vdW-DF2 missed our pass mark (0.5 eV and 15%). For 3 that burn two precursors' ligands, the mean absolute error was 5.53 eV (8.9% of the mean size) in rev-vdW-DF2, 4.46 (7.1%) in r²SCAN+rVV10, 5.67 (9.1%) in optB88-vdW and 4.88 (7.8%) in RPBE. So rev-vdW-DF2 missed our pass mark (the same).", "Against 15 barriers of small molecules on Ru, Rh, Ir and NiAl, derived from measurements (three are those of functionals that match molecular beams, one of them RPBE), the mean absolute error was 0.41 eV (46% of the mean size) in rev-vdW-DF2, 0.50 (55%) in r²SCAN+rVV10, 0.35 (39%) in optB88-vdW and 0.16 (18%) in RPBE. On average rev-vdW-DF2 put the 7 from the gas 0.56 eV (77%) too low, the 5 splittings on the surface 0.29 eV (31%) too low and the 3 recombinations 0.28 eV (22%) too high. In rev-vdW-DF2, 29 differences between them of over 0.2 eV (0.87 on average) were 58% off, and 86% had the right sign. So rev-vdW-DF2 missed our pass mark (0.2 eV and 25%, with differences under 50% off and 85% right in sign). RPBE met it. Trends between faces are barely tested. No measured case had a halogen, a precursor or a large ligand, or was on Mo or a silicide.", "Against 9 binding energies of H, O and small molecules on Ru, Rh and Ir, derived from measurements, the mean absolute error was 0.33 eV (29% of the mean size) in rev-vdW-DF2, 0.49 (43%) in r²SCAN+rVV10, 0.33 (29%) in optB88-vdW and 0.29 (25%) in RPBE. In rev-vdW-DF2, all of them were too strong. RPBE's error is mostly that of NH₃ and two alkanes, which it binds too weakly or not at all. In rev-vdW-DF2, 7 differences between them of over 0.2 eV (0.61 on average) were 25% off, and 100% had the right sign. So rev-vdW-DF2 missed our pass mark (0.2 eV and 25%, with differences under 50% off and 85% right in sign). Trends between faces are barely tested. No measured case had a halogen, a precursor or a large ligand, or was on Mo or a compound."], "this_network": {"fragments": 97, "steps": {"with a saddle": 156, "with no saddle on their lowest proposed path": 3, "with an estimated top": 3, "dropped, since a fragment of theirs falls apart by itself": 2, "left out for want of a value": 1}, "layers": 12, "left_out": ["C2H5* → CH3* + CH2*"]}, "how_steps_are_given": "Each functional's list is the reaction energy and the barrier (electronic, in eV), and log10 of the rate constant per second at 200, 300 and 400 °C. All are for the bare face, and count from reactants that lie apart, so crowding changes them. A rate is the constant times each reactant's coverage, and a landing's is for one site at its dose's pressure. The bonds and the prefactor are rev-vdW-DF2's, and the prefactor goes with the electronic barrier at 300 °C. The lists of fastest steps rank only scissions, chosen transfers and desorption, and not additions or most other reverse steps, which may be faster.", "cycle": {"simulation": "rev-vdW-DF2's at 225 °C", "outcome": "self-limited growth", "its last cycle's balance for each Ir atom, to two figures, without traces but with side reactions, which an endless supply of gas can make huge": "IrCp(CO)2(g) + 4e+06 O3(g) → Ir(s) + 0.11 CpH(g) + 6.2 CO2(g) + 0.2 CO(g) + 0.35 H2(g) + 5.9e+06 O2(g) + 1.8 H2O(g)", "route": "One closed route along that cycle's net flows, for one unit of Ir. Others run beside it, so its net reaction needn't be the balance.", "net": {"reaction": "IrCp(CO)2(g) + 29/2 O3(g) → Ir(s) + 7 CO2(g) + 29/2 O2(g) + 5/2 H2O(g)", "electronic energy, and free energy at 200, 300 and 400 °C with each gas at 1 bar, in eV": {"rev-vdW-DF2": [-50.65, -55.99, -57.17, -58.31], "r²SCAN+rVV10": [-57.54, -62.87, -64.05, -65.2], "optB88-vdW": [-51.38, -56.71, -57.89, -59.04], "RPBE": [-52.26, -57.6, -58.77, -59.92]}, "agreement": "The functionals agree on the sign at 300 °C, where they differ by up to 6.88 eV, or 12% of its mean size.", "by_other_methods": {"about": "Enthalpy at 298 K, partly from measurement. The gases and the solid's free atoms are in each method, in Gaussians, with rev-vdW-DF2's vibrations. The atoms condense by their elements' measured enthalpies of sublimation (CRC Handbook, 2000), and a compound forms from its elements in rev-vdW-DF2. It has no spin–orbit coupling, whose lowering of a heavy atom would put deposition further downhill. No rate or simulation uses it. Against the tabulated enthalpies of 12 reductions of gaseous halides and oxides by H₂, the mean absolute error was 0.46 eV (20% of the mean size) in ωB97M-V, 0.55 (23%) in ωB97M(2) and 0.35 (15%) in CCSD(T). So ωB97M-V missed our pass mark (0.5 eV and 15%). On the 26 reactions by which the slabs' methods were checked, the mean absolute error was 0.72 eV (21% of the mean size) in ωB97M-V, 0.85 (25%) in ωB97M(2) and 0.32 (9.4%) in CCSD(T). On the 3 that burn ligands, the mean absolute error was 1.68 eV (2.7% of the mean size) in ωB97M-V, 1.68 (2.7%) in ωB97M(2) and 0.32 (2.1%) in CCSD(T) (on the 1 that gave a value). No scored case had Rh or Ir.", "enthalpy_at_25_°C_eV": {"CCSD(T)": -55.35, "ωB97M-V": -59.95, "ωB97M(2)": -58.71}}}, "doses": [{"dose": "IrCp(CO)2", "sum": "IrCp(CO)2(g) + 5/2 O* → Ir(s) + CHCHCCHCH* + 2 CO2(g) + 1/2 H2O(g)", "steps": [{"step": "IrCp(CO)2(g) → IrCp(CO)2*", "rev-vdW-DF2": [-4.7, 0.0, 3.7, 3.6, 3.6], "r²SCAN+rVV10": [-5.28, 0.0, 3.7, 3.6, 3.6], "optB88-vdW": [-4.53, 0.0, 3.7, 3.6, 3.6], "RPBE": [-2.49, 0.0, 3.7, 3.6, 3.6]}, {"step": "IrCp(CO)2* → Ir(Cp)* + 2 CO*, with no saddle by assumption", "note": "Many starts of IrCp(CO)2* fell apart as they relaxed on the learned potential PET-MAD, so the simulation lets it split and rejoin with no saddle, beside any path that has one. DFT didn't test that.", "reaction_energy_eV": {"rev-vdW-DF2": -0.73, "r²SCAN+rVV10": -0.84, "optB88-vdW": -0.86, "RPBE": -1.46}}, {"step": "Ir(Cp)* + O* → IrO(Cp)*", "rev-vdW-DF2": [0.26, 0.86, 3.0, 4.4, 5.4], "r²SCAN+rVV10": [0.39, 0.92, 2.4, 3.9, 5.0], "optB88-vdW": [0.36, 0.94, 2.2, 3.7, 4.8], "RPBE": [0.71, 1.55, -4.3, -1.6, 0.2], "bonds_at_the_saddle": "Ir–O 2.25 Å", "log10_prefactor": 12.0}, {"step": "IrO(Cp)* → IrO* + (Cp)*", "rev-vdW-DF2": [-1.33, 0.25, 10.3, 10.8, 11.1], "r²SCAN+rVV10": [-1.44, 0.19, 11.0, 11.4, 11.6], "optB88-vdW": [-1.33, 0.28, 10.0, 10.6, 10.9], "RPBE": [-1.43, 0.27, 10.1, 10.6, 11.0], "bonds_at_the_saddle": "Ir–C 2.28 Å", "log10_prefactor": 13.0}, {"step": "(Cp)* → CHCHCHCHCH*", "rev-vdW-DF2": [0.34, 0.94, 3.0, 4.7, 5.9], "r²SCAN+rVV10": [0.29, 0.91, 3.4, 5.0, 6.2], "optB88-vdW": [0.36, 0.99, 2.5, 4.3, 5.6], "RPBE": [0.38, 0.98, 2.6, 4.4, 5.6], "bonds_at_the_saddle": "C–C 1.98 Å", "log10_prefactor": 13.0}, {"step": "CHCHCHCHCH* → CHCHCCHCH* + H*", "note": "Its lowest proposed path had no saddle. Any further barrier is the height of a pose on that path over the lowest one.", "rev-vdW-DF2": [-0.85, 0.0, 13.0, 13.1, 13.1], "r²SCAN+rVV10": [-1.06, 0.0, 13.0, 13.1, 13.1], "optB88-vdW": [-0.8, 0.0, 13.0, 13.1, 13.1], "RPBE": [-0.77, 0.0, 13.0, 13.1, 13.1], "log10_prefactor": 13.1}, {"step": "IrO* → Ir(s) + O*, as at a kink, with no saddle by assumption", "reaction_energy_eV": {"rev-vdW-DF2": 0.06, "r²SCAN+rVV10": 0.01, "optB88-vdW": 0.11, "RPBE": 0.46}}, {"step": "CO* + O* → CO2*", "times": "2", "rev-vdW-DF2": [0.86, 0.95, 2.3, 4.0, 5.2], "r²SCAN+rVV10": [0.84, 1.04, 1.4, 3.3, 4.6], "optB88-vdW": [0.95, 1.0, 1.4, 3.2, 4.5], "RPBE": [1.14, 1.14, -0.6, 1.6, 3.1], "bonds_at_the_saddle": "C–O 1.71 Å", "log10_prefactor": 12.4}, {"step": "CO2* → CO2(g)", "times": "2", "rev-vdW-DF2": [0.3, 0.3, 13.0, 13.1, 13.1], "r²SCAN+rVV10": [0.59, 0.59, 10.5, 11.6, 12.3], "optB88-vdW": [0.24, 0.24, 13.0, 13.1, 13.1], "RPBE": [-0.64, 0.0, 13.0, 13.1, 13.1], "log10_prefactor": 15.7}, {"step": "H* + O* → OH*", "rev-vdW-DF2": [-0.02, 0.82, 5.0, 6.5, 7.5], "r²SCAN+rVV10": [-0.02, 0.93, 3.8, 5.5, 6.7], "optB88-vdW": [-0.04, 0.86, 4.6, 6.1, 7.2], "RPBE": [-0.07, 0.84, 4.8, 6.2, 7.3], "bonds_at_the_saddle": "O–H 1.40 Å", "log10_prefactor": 13.6}, {"step": "2 OH* → H2O* + O*", "times": "1/2", "rev-vdW-DF2": [0.47, 0.47, 9.8, 10.8, 11.4], "r²SCAN+rVV10": [0.59, 0.59, 8.5, 9.7, 10.6], "optB88-vdW": [0.47, 0.47, 9.8, 10.8, 11.3], "RPBE": [0.35, 0.35, 10.9, 11.2, 11.5], "bonds_at_the_saddle": "O–H 1.22 Å, H–O 1.22 Å", "log10_prefactor": 14.9}, {"step": "H2O* → H2O(g)", "times": "1/2", "rev-vdW-DF2": [0.56, 0.56, 9.5, 10.3, 10.9], "r²SCAN+rVV10": [0.72, 0.72, 7.8, 9.0, 9.7], "optB88-vdW": [0.56, 0.56, 9.5, 10.3, 10.9], "RPBE": [0.14, 0.14, 13.0, 13.1, 13.1], "log10_prefactor": 15.3}]}, {"dose": "O3", "sum": "CHCHCCHCH* + 29/2 O3(g) → 5 CO2(g) + 29/2 O2(g) + 2 H2O(g) + 5/2 O*", "steps": [{"step": "O3(g) → O2* + O*", "times": "29/2", "note": "No minimum was found for O3*, whose pieces stand for it.", "rev-vdW-DF2": [-5.43, 0.0, 5.1, 5.0, 5.0], "r²SCAN+rVV10": [-5.93, 0.0, 5.1, 5.0, 5.0], "optB88-vdW": [-5.52, 0.0, 5.1, 5.0, 5.0], "RPBE": [-4.49, 0.0, 5.1, 5.0, 5.0]}, {"step": "O2* → O2(g)", "times": "29/2", "rev-vdW-DF2": [2.0, 2.0, -4.0, -0.4, 2.1], "r²SCAN+rVV10": [1.94, 1.94, -3.5, 0.0, 2.5], "optB88-vdW": [2.02, 2.02, -4.3, -0.6, 1.9], "RPBE": [1.32, 1.32, 3.2, 5.5, 7.1], "log10_prefactor": 17.1}, {"step": "CHCHCCHCH* + O* → CHCHCCHC* + OH*", "rev-vdW-DF2": [0.41, 0.65, 7.2, 8.2, 8.9], "r²SCAN+rVV10": [0.36, 0.68, 6.9, 7.9, 8.6], "optB88-vdW": [0.44, 0.71, 6.5, 7.6, 8.4], "RPBE": [0.42, 0.74, 6.2, 7.4, 8.2], "bonds_at_the_saddle": "C–H 1.42 Å, H–O 1.22 Å", "log10_prefactor": 13.9}, {"step": "CHCHCCHC* + O* → CHCHCCHCO*", "rev-vdW-DF2": [-0.2, 0.89, 3.3, 5.0, 6.1], "r²SCAN+rVV10": [-0.11, 0.98, 2.4, 4.2, 5.5], "optB88-vdW": [-0.18, 0.92, 3.1, 4.7, 5.9], "RPBE": [-0.39, 0.9, 3.3, 4.9, 6.1], "bonds_at_the_saddle": "C–O 2.02 Å", "log10_prefactor": 12.8}, {"step": "CHCHCCHCO* → CHCHCCH* + CO*", "rev-vdW-DF2": [-0.98, 0.33, 9.8, 10.4, 10.8], "r²SCAN+rVV10": [-1.05, 0.32, 10.0, 10.5, 10.9], "optB88-vdW": [-1.0, 0.36, 9.5, 10.1, 10.6], "RPBE": [-1.15, 0.33, 9.8, 10.4, 10.8], "bonds_at_the_saddle": "C–C 1.85 Å", "log10_prefactor": 13.3}, {"step": "CHCHCCH* + O* → CHCHCCHO*", "rev-vdW-DF2": [0.0, 1.12, 1.0, 3.1, 4.6], "r²SCAN+rVV10": [-0.09, 1.17, 0.5, 2.7, 4.3], "optB88-vdW": [-0.01, 1.08, 1.5, 3.5, 5.0], "RPBE": [0.04, 1.14, 0.9, 3.0, 4.5], "bonds_at_the_saddle": "C–O 2.17 Å", "log10_prefactor": 13.0}, {"step": "CHCHCCHO* → CHCHCCO* + H*", "rev-vdW-DF2": [0.07, 0.73, 8.1, 9.2, 10.0], "r²SCAN+rVV10": [0.16, 0.89, 6.4, 7.8, 8.8], "optB88-vdW": [0.1, 0.74, 8.0, 9.1, 9.9], "RPBE": [-0.14, 0.48, 10.8, 11.5, 11.9], "bonds_at_the_saddle": "C–H 1.58 Å", "log10_prefactor": 15.6}, {"step": "CHCHCCO* → CHCHC* + CO*", "rev-vdW-DF2": [-0.62, 0.45, 8.8, 9.7, 10.2], "r²SCAN+rVV10": [-0.75, 0.41, 9.2, 10.0, 10.5], "optB88-vdW": [-0.68, 0.44, 9.0, 9.8, 10.3], "RPBE": [-0.78, 0.45, 8.9, 9.7, 10.2], "bonds_at_the_saddle": "C–C 1.94 Å", "log10_prefactor": 13.6}, {"step": "CHCHC* + O* → CHCHCO*", "rev-vdW-DF2": [-0.12, 0.76, 4.9, 6.2, 7.2], "r²SCAN+rVV10": [-0.05, 0.88, 3.6, 5.2, 6.3], "optB88-vdW": [-0.09, 0.78, 4.6, 6.0, 7.0], "RPBE": [-0.29, 0.82, 4.2, 5.7, 6.8], "bonds_at_the_saddle": "C–O 2.00 Å", "log10_prefactor": 12.9}, {"step": "CHCHCO* → C2H2* + CO*", "rev-vdW-DF2": [-1.49, 0.05, 12.3, 12.4, 12.5], "r²SCAN+rVV10": [-1.59, 0.04, 12.5, 12.6, 12.6], "optB88-vdW": [-1.53, 0.07, 12.2, 12.3, 12.3], "RPBE": [-1.63, 0.05, 12.3, 12.4, 12.5], "bonds_at_the_saddle": "C–C 1.70 Å", "log10_prefactor": 12.9}, {"step": "C2H2* + O* → CHCHO*", "rev-vdW-DF2": [0.42, 1.32, -1.3, 1.1, 2.9], "r²SCAN+rVV10": [0.38, 1.36, -1.8, 0.8, 2.6], "optB88-vdW": [0.41, 1.33, -1.4, 1.1, 2.8], "RPBE": [0.44, 1.35, -1.7, 0.8, 2.6], "bonds_at_the_saddle": "C–O 1.91 Å", "log10_prefactor": 12.7}, {"step": "CHCHO* → HCO* + CH*", "rev-vdW-DF2": [-0.62, 1.0, 3.1, 4.8, 6.1], "r²SCAN+rVV10": [-0.67, 1.11, 1.9, 3.9, 5.3], "optB88-vdW": [-0.52, 1.01, 3.0, 4.8, 6.1], "RPBE": [-0.6, 0.88, 4.4, 5.9, 7.0], "bonds_at_the_saddle": "C–C 1.88 Å", "log10_prefactor": 13.7}, {"step": "HCO* → CO* + H*", "times": "2", "rev-vdW-DF2": [-0.87, 0.71, 7.1, 8.4, 9.3], "r²SCAN+rVV10": [-0.95, 0.84, 5.7, 7.2, 8.3], "optB88-vdW": [-0.91, 0.65, 7.7, 8.9, 9.7], "RPBE": [-1.19, 0.41, 10.3, 11.0, 11.5], "bonds_at_the_saddle": "C–H 1.17 Å", "log10_prefactor": 14.6}, {"step": "CO* + O* → CO2*", "times": "5", "values": "as above"}, {"step": "CO2* → CO2(g)", "times": "5", "values": "as above"}, {"step": "CH* + O* → HCO*", "rev-vdW-DF2": [0.26, 0.91, 2.9, 4.6, 5.8], "r²SCAN+rVV10": [0.32, 1.0, 1.9, 3.8, 5.1], "optB88-vdW": [0.23, 0.84, 3.7, 5.2, 6.3], "RPBE": [0.28, 0.93, 2.7, 4.4, 5.7], "bonds_at_the_saddle": "C–O 1.99 Å", "log10_prefactor": 12.6}, {"step": "2 OH* → H2O* + O*", "times": "2", "values": "as above"}, {"step": "H2O* → H2O(g)", "times": "2", "values": "as above"}, {"step": "H* + O* → OH*", "times": "3", "values": "as above"}]}]}, "competing_reactions": {"fastest_steps_of_each_reactant_and_ligand": {"IrCp(CO)2*": [{"step": "IrCp(CO)2* → Ir(Cp)* + 2 CO*, with no saddle by assumption", "values": "as above"}, {"step": "IrCp(CO)2* → IrCp(CO)* + CO*", "note": "Its lowest proposed path had no saddle. Any further barrier is the height of a pose on that path over the lowest one.", "rev-vdW-DF2": [-0.41, 0.11, 11.6, 11.8, 12.0], "r²SCAN+rVV10": [-0.47, 0.06, 12.1, 12.2, 12.3], "optB88-vdW": [-0.45, 0.1, 11.7, 11.9, 12.1], "RPBE": [-0.52, 0.11, 11.6, 11.8, 11.9], "log10_prefactor": 12.8}, {"step": "IrCp(CO)2* → Ir(cyclo[CCHCHCHCH])(CO)2* + H*", "rev-vdW-DF2": [-0.59, 0.69, 6.8, 7.9, 8.7], "r²SCAN+rVV10": [-0.71, 0.6, 7.7, 8.6, 9.3], "optB88-vdW": [-0.55, 0.77, 5.9, 7.2, 8.1], "RPBE": [-0.56, 0.7, 6.7, 7.8, 8.6], "bonds_at_the_saddle": "C–H 1.37 Å", "log10_prefactor": 13.9}, {"step": "IrCp(CO)2* → IrCp(CO)2(g)", "rev-vdW-DF2": [4.7, 4.7, -30.9, -22.2, -16.1], "r²SCAN+rVV10": [5.28, 5.28, -37.2, -27.4, -20.5], "optB88-vdW": [4.53, 4.53, -29.1, -20.7, -14.8], "RPBE": [2.49, 2.49, -7.4, -2.8, 0.4], "log10_prefactor": 19.1}], "(Cp)*": [{"step": "(Cp)* → CHCHCHCHCH*", "values": "as above"}, {"step": "(Cp)* + O* → cyclo[CCHCHCHCH]* + OH*", "rev-vdW-DF2": [0.54, 1.08, 1.6, 3.5, 4.8], "r²SCAN+rVV10": [0.5, 1.09, 1.6, 3.5, 4.8], "optB88-vdW": [0.56, 1.14, 1.0, 3.0, 4.4], "RPBE": [0.55, 1.15, 0.9, 2.9, 4.3], "bonds_at_the_saddle": "C–H 1.71 Å, H–O 1.05 Å", "log10_prefactor": 13.0}, {"step": "(Cp)* → cyclo[CCHCHCHCH]* + H*", "rev-vdW-DF2": [0.57, 1.29, 1.0, 3.2, 4.8], "r²SCAN+rVV10": [0.51, 1.31, 0.8, 3.0, 4.6], "optB88-vdW": [0.6, 1.32, 0.7, 2.9, 4.5], "RPBE": [0.62, 1.33, 0.7, 2.9, 4.5], "bonds_at_the_saddle": "C–H 1.62 Å", "log10_prefactor": 14.6}], "CO*": [{"step": "CO* → CO(g)", "rev-vdW-DF2": [2.24, 2.24, -7.5, -3.5, -0.7], "r²SCAN+rVV10": [2.48, 2.48, -10.0, -5.6, -2.5], "optB88-vdW": [2.2, 2.2, -7.1, -3.2, -0.4], "RPBE": [1.87, 1.87, -3.6, -0.3, 2.0], "log10_prefactor": 16.2}, {"step": "CO* → C* + O*", "rev-vdW-DF2": [0.7, 2.12, -10.3, -6.5, -3.8], "r²SCAN+rVV10": [0.64, 2.19, -11.0, -7.1, -4.3], "optB88-vdW": [0.81, 2.15, -10.7, -6.8, -4.0], "RPBE": [1.04, 2.48, -14.2, -9.7, -6.5], "bonds_at_the_saddle": "C–O 2.00 Å", "log10_prefactor": 12.1}]}, "the_precursor_alone": {"about": "One dose and purge of the precursor on the clean face at 400 °C, in rev-vdW-DF2's simulation.", "gases_given_off_less_taken_up_per_nm2": {"CO(g)": 6.9, "H2(g)": 4.3, "IrCp(CO)2(g)": -3.4, "C2H2(g)": 0.56, "CH2CHCCH(g)": 0.024}, "left_on_each_nm2": {"CHCCHC*": 3.6, "C*": 0.97, "C2*": 0.17}, "doubt": "For its gases to leave at 400 °C, the model's crowding has to weaken their binding: C2H2's by at least 1.2 eV. On a real face they may stay, or react in another way.", "one_of_its_routes": "IrCp(CO)2(g) → Ir(s) + 5/4 CHCCHC* + 2 CO(g) + 5/4 H2(g)", "steps": [{"step": "IrCp(CO)2(g) → IrCp(CO)2*", "values": "as above"}, {"step": "IrCp(CO)2* → Ir(Cp)* + 2 CO*, with no saddle by assumption", "values": "as above"}, {"step": "Ir(Cp)* → Ir(cyclo[CCHCHCHCH])* + H*", "rev-vdW-DF2": [0.17, 1.31, 0.0, 2.1, 3.6], "r²SCAN+rVV10": [0.06, 1.29, 0.2, 2.3, 3.7], "optB88-vdW": [0.31, 1.46, -1.6, 0.8, 2.4], "RPBE": [0.92, 1.86, -5.9, -2.8, -0.6], "bonds_at_the_saddle": "C–H 1.51 Å", "log10_prefactor": 13.6}, {"step": "Ir(cyclo[CCHCHCHCH])* → Ir* + cyclo[CCHCHCHCH]*", "rev-vdW-DF2": [0.23, 0.52, 7.5, 8.5, 9.2], "r²SCAN+rVV10": [0.31, 0.62, 6.4, 7.6, 8.4], "optB88-vdW": [0.17, 0.48, 8.0, 8.8, 9.5], "RPBE": [0.14, 0.48, 7.9, 8.8, 9.4], "bonds_at_the_saddle": "Ir–C 2.82 Å", "log10_prefactor": 13.1}, {"step": "cyclo[CCHCHCHCH]* → cyclo[CCCHCHCH]* + H*", "rev-vdW-DF2": [-0.08, 0.54, 8.5, 9.3, 9.9], "r²SCAN+rVV10": [-0.18, 0.5, 8.9, 9.7, 10.2], "optB88-vdW": [-0.03, 0.6, 7.8, 8.8, 9.4], "RPBE": [-0.08, 0.54, 8.4, 9.3, 9.9], "bonds_at_the_saddle": "C–H 1.51 Å", "log10_prefactor": 14.1}, {"step": "cyclo[CCCHCHCH]* → CCHCHCHC*", "rev-vdW-DF2": [-0.36, 0.94, 4.6, 6.3, 7.5], "r²SCAN+rVV10": [-0.5, 1.04, 3.5, 5.4, 6.8], "optB88-vdW": [-0.32, 0.83, 5.8, 7.3, 8.3], "RPBE": [-0.27, 0.72, 6.9, 8.2, 9.1], "bonds_at_the_saddle": "C–C 2.06 Å", "log10_prefactor": 14.5}, {"step": "CCHCHCHC* → CHCHC* + CHC*", "rev-vdW-DF2": [-0.04, 1.18, 1.4, 3.5, 4.9], "r²SCAN+rVV10": [-0.09, 1.25, 0.6, 2.8, 4.4], "optB88-vdW": [-0.02, 1.2, 1.1, 3.3, 4.8], "RPBE": [-0.06, 1.2, 1.2, 3.3, 4.8], "bonds_at_the_saddle": "C–C 2.04 Å", "log10_prefactor": 13.9}, {"step": "CHCHC* → CHC* + CH*", "rev-vdW-DF2": [-0.79, 1.01, 3.0, 4.8, 6.1], "r²SCAN+rVV10": [-0.9, 0.97, 3.4, 5.1, 6.3], "optB88-vdW": [-0.67, 1.04, 2.7, 4.5, 5.8], "RPBE": [-0.76, 1.05, 2.6, 4.5, 5.8], "bonds_at_the_saddle": "C–C 1.99 Å", "log10_prefactor": 13.7}, {"step": "CO* → CO(g)", "times": "2", "values": "as above"}, {"step": "CH* → C* + H*", "times": "1/2", "rev-vdW-DF2": [0.09, 1.03, 3.5, 5.2, 6.5], "r²SCAN+rVV10": [0.01, 1.06, 3.3, 5.0, 6.3], "optB88-vdW": [0.13, 1.09, 2.9, 4.8, 6.1], "RPBE": [0.14, 1.08, 3.0, 4.8, 6.1], "bonds_at_the_saddle": "C–H 1.46 Å", "log10_prefactor": 14.3}, {"step": "CH* + C* → CHC*", "times": "1/2", "rev-vdW-DF2": [0.58, 1.93, -7.6, -4.0, -1.4], "r²SCAN+rVV10": [0.71, 2.06, -8.9, -5.1, -2.4], "optB88-vdW": [0.47, 1.88, -7.0, -3.5, -1.0], "RPBE": [0.56, 1.91, -7.3, -3.8, -1.3], "bonds_at_the_saddle": "C–C 1.95 Å", "log10_prefactor": 13.0}, {"step": "2 CHC* → CHCCHC*", "times": "5/4", "rev-vdW-DF2": [0.23, 1.59, -4.1, -1.1, 1.0], "r²SCAN+rVV10": [0.32, 1.7, -5.3, -2.1, 0.1], "optB88-vdW": [0.22, 1.63, -4.5, -1.5, 0.7], "RPBE": [0.25, 1.61, -4.2, -1.2, 0.9], "bonds_at_the_saddle": "C–C 1.84 Å", "log10_prefactor": 12.9}, {"step": "2 H* → H2*, with no saddle by assumption", "times": "5/4", "note": "Many starts of H2* fell apart as they relaxed on the learned potential PET-MAD, so the simulation lets it split and rejoin with no saddle, beside any path that has one. DFT didn't test that.", "reaction_energy_eV": {"rev-vdW-DF2": 1.24, "r²SCAN+rVV10": 1.51, "optB88-vdW": 1.13, "RPBE": 1.04}}, {"step": "H2* → H2(g)", "times": "5/4", "rev-vdW-DF2": [0.05, 0.05, 11.7, 11.6, 11.6], "r²SCAN+rVV10": [0.07, 0.07, 11.5, 11.5, 11.4], "optB88-vdW": [0.06, 0.06, 11.5, 11.5, 11.5], "RPBE": [-0.03, 0.0, 12.6, 12.3, 12.2], "log10_prefactor": 12.1}, {"step": "Ir* → Ir(s)", "reaction_energy_eV": {"rev-vdW-DF2": -0.85, "r²SCAN+rVV10": -0.91, "optB88-vdW": -0.74, "RPBE": -0.7}}]}, "by_thermodynamics": {"about": "Each reactant's most favourable overall reaction by itself or with the film, whatever its rate, among the calculated solids and this network's gases, by rev-vdW-DF2's free energy at 300 °C.", "IrCp(CO)2": {"reaction": "IrCp(CO)2(g) → Ir(s) + 19/4 C(s) + CO2(g) + 5/4 CH4(g)", "electronic energy, and free energy at 200, 300 and 400 °C with each gas at 1 bar, in eV": {"rev-vdW-DF2": [-3.67, -4.13, -4.22, -4.3], "r²SCAN+rVV10": [-3.79, -4.25, -4.34, -4.42], "optB88-vdW": [-3.68, -4.13, -4.22, -4.31], "RPBE": [-2.6, -3.05, -3.14, -3.23]}, "agreement": "The functionals agree on the sign at 300 °C, where they differ by up to 1.20 eV, or 30% of its mean size."}, "O3": {"reaction": "3/2 Ir(s) + O3(g) → 3/2 IrO2(s)", "electronic energy, and free energy at 200, 300 and 400 °C with each gas at 1 bar, in eV": {"rev-vdW-DF2": [-5.52, -4.38, -4.16, -3.93], "r²SCAN+rVV10": [-6.27, -5.12, -4.9, -4.68], "optB88-vdW": [-5.96, -4.81, -4.59, -4.37], "RPBE": [-4.19, -3.04, -2.82, -2.6]}, "agreement": "The functionals agree on the sign at 300 °C, where they differ by up to 2.08 eV, or 51% of its mean size."}}, "decomposition_in_the_gas": {"method": "Single points in Gaussian bases in our DFT code, on PBE0-D3(BJ) structures, for the single steps that a search with the learned potential OrbMol-v2 found likeliest. Saddles have transition-state theory's rates, and bonds that break without one a ceiling, from rejoining at every collision. The rates are for 10 Pa of the vapour in 100 Pa of N2, and are forward ones alone, so less is lost where the products rejoin. Surfaces, chains and routes of several steps aren't counted, and can be far faster. Against 5 measured rates of silanes' and aluminium alkyls' eliminations at high pressure, the rates were off by a mean factor of 18.1 in ωB97M-V, 19.8 in PBE0-D3(BJ) and 86.0 in r²SCAN-D4. As free-energy barriers, in ωB97M-V, 8 differences between them of over 0.2 eV (0.68 on average) were 29% off, and 100% had the right sign. So ωB97M-V missed our pass mark (tenfold, with differences under 50% off and 85% right in sign). No transition metal's rate was checked, nor the slowing at low pressure. These rates aren't in the simulation.", "IrCp(CO)2": {"fastest_at_400_°C": "IrCp(CO)2 → IrCp(CO) + CO", "doubts": ["Some of these results are doubtful; see the notes after them."], "log10 of a ceiling on the calculated channels' forward rate per second at 200, 300 and 400 °C": {"ωB97M-V": [-11.3, -6.1, -2.4], "PBE0-D3(BJ)": [-14.3, -8.5, -4.5], "r²SCAN-D4": [-14.4, -8.6, -4.6], "ωB97M(2)": [-14.0, -8.3, -4.4], "CCSD(T)": [-12.7, -7.2, -3.4]}, "notes_on_the_results": {"doubts": ["The fastest channel, IrCp(CO)2 → IrCp(CO) + CO, needs a change of spin, so its real rate may be lower by many powers of ten."]}}, "O3": {"fastest_at_400_°C": "O3 → O2 + O", "log10 of a ceiling on the calculated channels' forward rate per second at 200, 300 and 400 °C": {"ωB97M-V": [0.5, 1.8, 2.7], "PBE0-D3(BJ)": [0.5, 1.8, 2.7], "r²SCAN-D4": [-1.4, 0.2, 1.4], "ωB97M(2)": [0.3, 1.6, 2.5], "CCSD(T)": [-1.6, 0.1, 1.3]}}}}, "simulated_growth": {"about": "Simulated every 25 °C. Growth is the metal's atoms a nm² in the last cycle, and counts from 0.15. It's unlimited, as in chemical vapour deposition, if it's over 30 or if a dose of the precursor by itself still deposits over a quarter as much after 200 to 1,900 s of it, on the shared steps, which lack any traps or routes that this cycle's add. That deposit may then still be changing, by tenfold or more. What one reactant deposits otherwise is named at about that share, and etching is a net loss of the metal. Such rates assume an endless supply of gas. Self-limited growth needn't be saturated, since the cycle may clear the residues that stop a reactant by itself. A window is where growth is self-limited, the metal's share of the deposit is within 9 at.% of the film's, the precursor doesn't go on depositing with its residues, and no foreign solid is named. One is named only if it's favoured at the end of every dose (in unlimited growth, of the precursor's), among the elements and the incomplete set of compounds, nearly all binary, that were calculated. The face also has to hold over one atom a nm² of each of its foreign elements, even if only in whole ligands, so a solid may be favoured within a window too. Of several, the one that gains most for each of its atoms is named, though another may be more stable. Where the cycles swing, and no solid passes that test in all of them, one that passes it in over half of them is named. All four functionals put every checked deposition from a halide, a carbonyl or RuO4 too far uphill, by about half of its enthalpy's mean size, so a lack of growth, or etching, may be false even where they agree.", "doubt": "As the precursor lands, a ligand already lets go of much of its hold on the metal, so its binding includes that, and its first barriers aren't those of the whole molecule. Whether a search finds such a form is partly chance, and can make similar precursors' binding differ by over 2 eV. The precursor's carbon has no sink in the model's main runs, so any that stays shuts the face, and limits the growth by assumption. A lack of deposition by the precursor alone, or a window's upper end, is therefore no sign that it's stable. In the other limit, if its carbon can also become graphite with no barrier, which may be too easy, the precursor alone first goes on depositing at 250 °C in rev-vdW-DF2. Only bare C atoms and chains become graphite, so any other fragments can jam the face, and delay that by over 100 K. IrO2 or IrO3 leaves as fast as its vapour pressure in the model allows at 325 to 650 °C in rev-vdW-DF2; 500 to 650 °C in r²SCAN+rVV10; 350 to 650 °C in optB88-vdW. That rate is an upper bound, and the pressure can be several powers of ten off, so any etching, onset or end of growth there is unsure. Up to 400 °C the film is etched as IrO3 in only some functionals (400 °C in rev-vdW-DF2; 50 to 400 °C in RPBE), so that may be their error. At 50 °C that gas's vapour pressure is about 1e-21 Pa in rev-vdW-DF2, 1e-30 Pa in r²SCAN+rVV10, 1e-22 Pa in optB88-vdW and 1e2 Pa in RPBE. Whether rev-vdW-DF2 has a window rests on which adsorbates are assumed to crowd each other.", "rev-vdW-DF2": {"outcomes": {"50 °C": "self-limited growth, with solid IrO2 favoured", "75 to 375 °C": "self-limited growth", "400 to 650 °C": "etching"}, "°C": [100, 150, 200, 250, 300, 350, 400], "Ir in a cycle": [4.5, 4.3, 4.4, 4.1, 3.9, 3.6, -2.7], "Ir from the precursor alone, with no sink for its carbon": [0.021, 0, 0, 0, 0, 0, 0], "Ir from the precursor alone, if its residues can form solids, and its carbon graphite, with no barrier": [0.021, 0, 0, 2.1, 4.1, 8.4, 53], "C left in broken ligands by its first dose": [10, 14, 17, 17, 17, 16, 16]}, "r²SCAN+rVV10": {"outcomes": {"50 to 75 °C": "no growth of Ir, with solid IrO2 favoured", "100 to 575 °C": "self-limited growth", "600 to 650 °C": "etching"}, "°C": [100, 150, 200, 250, 300, 350, 400], "Ir in a cycle": [2.5, 3.9, 4.1, 4.0, 4.0, 4.1, 4.2], "Ir from the precursor alone, with no sink for its carbon": [0.013, 0, 0, 0, 0, 0, 0], "Ir from the precursor alone, if its residues can form solids, and its carbon graphite, with no barrier": [0.013, 0, 0, 1.7, 3.6, 5.5, 25], "C left in broken ligands by its first dose": [9.7, 11, 17, 17, 17, 16, 16], "at_75_°C_where_the_cycles_give_no_growth": {"left_on_each_nm2": {"O*": 13, "CHCHO*": 2.6, "cyclo[CCCHCH(O)CH]*": 1.6, "CCCHO*": 0.34}, "most_limiting_step": "The face is still slowly filling with O, of which the doses remove less than they bring."}}, "optB88-vdW": {"outcomes": {"50 °C": "no growth of Ir, with solid IrO2 favoured", "75 to 400 °C": "self-limited growth", "425 to 650 °C": "etching"}, "°C": [100, 150, 200, 250, 300, 350, 400], "Ir in a cycle": [4.8, 4.4, 4.5, 5.1, 4.8, 4.7, 2.8], "Ir from the precursor alone, with no sink for its carbon": [0, 0.015, 0, 0, 0, 0, 0.026], "Ir from the precursor alone, if its residues can form solids, and its carbon graphite, with no barrier": [0, 0.015, 0, 0, 0, 2.0, 31], "C left in broken ligands by its first dose": [6.9, 2.1, 5.7, 20, 20, 18, 16], "at_50_°C_where_the_cycles_give_no_growth": {"left_on_each_nm2": {"O*": 13, "CCCHO*": 1.9, "CHCHO*": 1.4, "cyclo[CCCHCH(O)CH]*": 1.1}, "most_limiting_step": "cyclo[CCCHCH(O)CH]* → CHCCCHCHO*, in the dose and purge of O3. Its barrier on the bare face is 1.01 eV. Made ten times faster both ways, it raises the growth a few cycles later from 0.0024 to 3, the most of 1 tried that pile up no residue. Over the last 20 of 200 more cycles the mean growth is 3 with that haste, and 0.00067 without."}}, "RPBE": {"outcomes": {"50 to 650 °C": "etching"}, "°C": [100, 150, 200, 250, 300, 350, 400], "Ir in a cycle": [-1500, -16000000, -15000000, -14000000, -12000000, -11000000, -10000000], "Ir from the precursor alone, with no sink for its carbon": [0, 0, 0, 0, 0.027, 0, 0], "Ir from the precursor alone, if its residues can form solids, and its carbon graphite, with no barrier": [0, 0, 0, 0, 0.039, 0.59, 4.3], "C left in broken ligands by its first dose": [0.46, 0.11, 0.035, 0.065, 0.24, 2.0, 7.1]}, "rev-vdW-DF2, if every adsorbate crowds every other": {"50 to 100 °C": "no growth of Ir, with solid IrO2 favoured", "125 to 350 °C": "self-limited growth, with solid C favoured", "375 to 400 °C": "etching, with solid C favoured", "425 to 650 °C": "etching"}}, "one_simulated_cycle": {"about": "Cycle 3 of rev-vdW-DF2's simulation at 225 °C, on each nm². Only the largest amounts are given.", "doses": [{"dose": "IrCp(CO)2", "gases_given_off_less_taken_up": {"CO2(g)": 9.7, "IrCp(CO)2(g)": -4.3, "H2O(g)": 1.8, "H2(g)": 1.5, "CO(g)": 0.85, "CpH(g)": 0.48, "CH2CHCCH(g)": 0.075}, "left_after_its_purge": {"CHCHCCHCH*": 1.2, "CHCHCCH*": 0.79, "CCHCHCHC*": 0.69, "CCHCHC*": 0.47, "CHCHCCHC*": 0.41, "CHCCHC*": 0.051}}, {"dose": "O3", "gases_given_off_less_taken_up": {"O2(g)": 26000000, "O3(g)": -17000000, "CO2(g)": 17, "H2O(g)": 5.8}, "left_after_its_purge": {"O*": 13}}]}, "simulated_window_up_to_400_°C": {"rev-vdW-DF2": "75 to 375 °C", "r²SCAN+rVV10": "100 to 400 °C", "optB88-vdW": "75 to 400 °C", "RPBE": "none", "agreement": "The functionals disagree on whether there is one.", "rev-vdW-DF2, if every adsorbate crowds every other": "none", "rev-vdW-DF2, if the steps whose tops weren't found have no barrier": "75 to 375 °C", "what the precursor's own deposition leaves of each window if its carbon can also become graphite with no barrier": {"rev-vdW-DF2": "75 to 225 °C", "r²SCAN+rVV10": "100 to 225 °C", "optB88-vdW": "75 to 325 °C"}, "caveat": "Within rev-vdW-DF2's window, a long dose of the precursor by itself favours solid C. It might go on decomposing on that solid, which the model can't show, so a real window may end far lower.", "solids_within_a_cycle": "At 225 °C rev-vdW-DF2 favours solid C after IrCp(CO)2, by 1.08 eV an atom; and IrO2 after O3, by 0.49 eV an atom. The model keeps such atoms on top, for another dose to remove, so a real film may be less pure, or that solid.", "self-limited growth, without the window's other conditions": {"rev-vdW-DF2": "50 to 375 °C", "r²SCAN+rVV10": "100 to 400 °C", "optB88-vdW": "75 to 400 °C", "RPBE": "none"}}}